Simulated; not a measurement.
{"formula": "SiC", "space_group": "P3m1", "property": "orbital make-up of the electronic states", "method": {"name": "r²SCAN, with Löwdin's projections of the states", "program": "our DFT code", "known_error": "In our tests on 61 crystals, our DFT code and VASP agreed within 0.05 eV on a centre and 1 point on a share nine times in ten, but another choice of orbitals often changes a share by 10 to 60% of itself, and typically moves a centre by 0.1 eV, or by 0.3 for an early metal's d and 0.7 for a metal's p."}, "notes": ["Our DFT code projects the states on free atoms' orbitals, made orthogonal by Löwdin's method, and our own script averages over energy, so counts and shares are approximate.", "A shell's centre is the mean energy of the middle 80% of its filled states, over all its element's atoms, and its marks are the means around their 10% and 90% points. Its count includes its share of the bonds, so a formally empty shell has one too.", "Energies are from the valence-band top, and states are counted down to −17 eV. A shell may have gaps between its marks, so its centre is a mean and needn't be a level. Weight in a distant band can pull a mark far out, and the centre too.", "The shares of the highest filled and the lowest empty state are means over any states that are degenerate with them. Those within 0.3 eV can differ, since a flatter band nearby can outweigh that state.", "The remaining notes are on the crystal's structure and ground state.", "The gap in r²SCAN is typically 20 to 30% too narrow, by our tests."], "caution": "Some of these results are doubtful; see the notes after them.", "structure": {"cell": {"a": 3.078, "c": 25.182}, "sites": [["Si", "1a", 0, 0, 0], ["Si", "1a", 0, 0, 0.2001], ["Si", "1a", 0, 0, 0.4001], ["Si", "1a", 0, 0, 0.6002], ["Si", "1b", "1/3", "2/3", 0.1001], ["Si", "1b", "1/3", "2/3", 0.5002], ["Si", "1b", "1/3", "2/3", 0.8001], ["Si", "1c", "2/3", "1/3", 0.3001], ["Si", "1c", "2/3", "1/3", 0.7], ["Si", "1c", "2/3", "1/3", 0.9001], ["C", "1a", 0, 0, 0.075], ["C", "1a", 0, 0, 0.275], ["C", "1a", 0, 0, 0.4751], ["C", "1a", 0, 0, 0.6752], ["C", "1b", "1/3", "2/3", 0.1753], ["C", "1b", "1/3", "2/3", 0.5754], ["C", "1b", "1/3", "2/3", 0.8753], ["C", "1c", "2/3", "1/3", 0.3753], ["C", "1c", "2/3", "1/3", 0.775], ["C", "1c", "2/3", "1/3", 0.9751]], "relaxed_in": "r²SCAN", "starting_structure": "a measured one from the Crystallography Open Database"}, "values": {"filled_shells": {"Si 3p": {"electrons_per_atom": 2.0, "centre_eV": null, "lower_mark_eV": null, "upper_mark_eV": -1.7}, "C 2p": {"electrons_per_atom": 3.8, "centre_eV": -3.67, "lower_mark_eV": -7.7, "upper_mark_eV": -1.1}}, "shares_within_0.3_eV_of_the_valence_band_top_percent": {"C 2p": 89, "Si 3p": 7, "the rest": 4}, "shares_within_0.3_eV_of_the_conduction_band_bottom_percent": {"Si 3p": 48, "C 2p": 7, "the rest": 45}, "shares_of_the_highest_filled_state_percent": {"C 2p": 92, "Si 3p": 4, "the rest": 4}, "shares_of_the_lowest_empty_state_percent": {"Si 3p": 49, "C 2p": 6, "the rest": 44}}, "ground_state": {"method": "r²SCAN", "program": "our DFT code", "energy_above_hull_meV_per_atom": 0, "magnetic_order": "none"}, "notes_on_the_results": {"notes": ["Part of Si 3p lies far down, among the s bands, which pull its lower mark down to −13.2 eV, and can pull its centre too, which comes out at −6.20 eV, so neither is given as a value.", "The rest of the states lies in shells that aren't named, such as most elements' outer s, or in no orbital, as between the atoms. At the conduction-band bottom it is so large that the named shells are a poor description.", "The remaining notes are on the crystal's structure and ground state.", "Another structure of this formula is level with the crystal within the error of its estimate. The estimate rests on a stored DFT result in VASP's r²SCAN, shifted by a fit to the scale of our DFT code's r²SCAN. Only the shift depends on a structure that a learned potential relaxed."]}, "run_times": {"this_property": ["Our DFT code, r²SCAN single point with density of states (20 atoms, 300 k-points, 1,323-point k-mesh for the density of states): 21 s on 16 vCPUs (AMD EPYC)."]}}